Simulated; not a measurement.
{"formula": "GaBO3", "space_group": "R-3c", "property": "shifts of the vibrations at Γ with pressure", "method": {"name": "harmonic modes at Γ, from force constants by perturbation theory in r²SCAN, in cells with 2% less and more volume, with the shape and atoms relaxed", "program": "The DFT code, with our own scripts for the modes and their slopes", "known_error": "In our tests on 14 insulators without moments, half of 62 measured slopes, all under 10 cm⁻¹ per GPa, were met within 0.4, and nine in ten within 1.1."}, "notes": ["A Grüneisen parameter is −d ln ν/d ln V, and a slope is that times the frequency over the bulk modulus, both at zero pressure and 0 K.", "Polar modes are taken at their transverse frequencies.", "In our tests, two codes' Grüneisen parameters differed by up to 0.15 for lines above 170 cm⁻¹, and mostly by up to 0.4 for those from 90 to 150, and none under 90 was compared.", "The remaining notes are on the crystal's structure and ground state.", "The gap in r²SCAN is typically 20 to 30% too narrow, by our tests."], "structure": {"cell": {"a": 4.572, "c": 14.198}, "sites": [["Ga", "6b", 0, 0, 0], ["B", "6a", 0, 0, 0.25], ["O", "18e", 0.301, 0, 0.25]], "relaxed_in": "r²SCAN", "starting_structure": "a measured one from the Crystallography Open Database"}, "values": {"highest_mode_slope_cm-1_per_GPa": 4.3, "highest_mode_gruneisen_parameter": 0.71, "least_gruneisen_parameter_of_modes_from_50_cm-1": -0.08, "modes": [{"frequency_cm-1": 223, "symmetry": "Eu", "allowed_in": "infrared", "gruneisen_parameter": 1.48, "slope_cm-1_per_GPa": 1.6, "kinetic_energy_and_motion": "Ga 88%"}, {"frequency_cm-1": 239, "symmetry": "A2u", "allowed_in": "infrared", "gruneisen_parameter": 1.41, "slope_cm-1_per_GPa": 1.6, "kinetic_energy_and_motion": "O 53%, Ga 40%"}, {"frequency_cm-1": 279, "symmetry": "Eu", "allowed_in": "infrared", "gruneisen_parameter": 0.59, "slope_cm-1_per_GPa": 0.8, "kinetic_energy_and_motion": "O 68%, Ga 32%"}, {"frequency_cm-1": 292, "symmetry": "Eg", "allowed_in": "Raman", "gruneisen_parameter": 1.61, "slope_cm-1_per_GPa": 2.3, "kinetic_energy_and_motion": "O 85%; shifts BO₃ groups"}, {"frequency_cm-1": 299, "symmetry": "A1u", "allowed_in": "neither Raman nor infrared", "gruneisen_parameter": 1.21, "slope_cm-1_per_GPa": 1.7, "kinetic_energy_and_motion": "Ga 100%"}, {"frequency_cm-1": 365, "symmetry": "Eu", "allowed_in": "infrared", "gruneisen_parameter": 2.39, "slope_cm-1_per_GPa": 4.2, "kinetic_energy_and_motion": "O 67%, Ga 25%; stretches Ga–O"}, {"frequency_cm-1": 400, "symmetry": "Eg", "allowed_in": "Raman", "gruneisen_parameter": 1.94, "slope_cm-1_per_GPa": 3.7, "kinetic_energy_and_motion": "O 98%; turns BO₃ groups"}, {"frequency_cm-1": 403, "symmetry": "A2g", "allowed_in": "neither Raman nor infrared", "gruneisen_parameter": 1.09, "slope_cm-1_per_GPa": 2.1, "kinetic_energy_and_motion": "O 79%, B 21%; shifts BO₃ groups"}, {"frequency_cm-1": 452, "symmetry": "A2u", "allowed_in": "infrared", "gruneisen_parameter": 1.89, "slope_cm-1_per_GPa": 4.1, "kinetic_energy_and_motion": "O 82%; turns BO₃ groups"}, {"frequency_cm-1": 521, "symmetry": "A2g", "allowed_in": "neither Raman nor infrared", "gruneisen_parameter": 1.52, "slope_cm-1_per_GPa": 3.8, "kinetic_energy_and_motion": "O 74%, B 26%; turns BO₃ groups"}, {"frequency_cm-1": 667, "symmetry": "Eg", "allowed_in": "Raman", "gruneisen_parameter": 0.67, "slope_cm-1_per_GPa": 2.1, "kinetic_energy_and_motion": "O 92%; bends BO₃ groups"}, {"frequency_cm-1": 701, "symmetry": "Eu", "allowed_in": "infrared", "gruneisen_parameter": 0.9, "slope_cm-1_per_GPa": 3.0, "kinetic_energy_and_motion": "O 91%; bends BO₃ groups"}, {"frequency_cm-1": 706, "symmetry": "A2u", "allowed_in": "infrared", "gruneisen_parameter": -0.08, "slope_cm-1_per_GPa": -0.3, "kinetic_energy_and_motion": "B 72%, O 28%; bends BO₃ groups"}, {"frequency_cm-1": 751, "symmetry": "A2g", "allowed_in": "neither Raman nor infrared", "gruneisen_parameter": 0.2, "slope_cm-1_per_GPa": 0.7, "kinetic_energy_and_motion": "B 53%, O 47%; bends BO₃ groups"}, {"frequency_cm-1": 937, "symmetry": "A1g", "allowed_in": "Raman", "gruneisen_parameter": 0.6, "slope_cm-1_per_GPa": 2.7, "kinetic_energy_and_motion": "O 100%; stretches B–O symmetrically"}, {"frequency_cm-1": 954, "symmetry": "A1u", "allowed_in": "neither Raman nor infrared", "gruneisen_parameter": 0.63, "slope_cm-1_per_GPa": 2.9, "kinetic_energy_and_motion": "O 100%; stretches B–O symmetrically"}, {"frequency_cm-1": 1249, "symmetry": "Eu", "allowed_in": "infrared", "gruneisen_parameter": 0.69, "slope_cm-1_per_GPa": 4.2, "kinetic_energy_and_motion": "B 74%, O 26%; stretches B–O antisymmetrically"}, {"frequency_cm-1": 1251, "symmetry": "Eg", "allowed_in": "Raman", "gruneisen_parameter": 0.71, "slope_cm-1_per_GPa": 4.3, "kinetic_energy_and_motion": "B 76%, O 24%; stretches B–O antisymmetrically"}], "bulk_modulus_GPa": 209, "percent_change_of_axes_for_1_percent_of_volume": {"a": 0.24, "c": 0.51}}, "ground_state": {"method": "r²SCAN", "program": "dft", "energy_above_hull_meV_per_atom": 0, "magnetic_order": "none"}, "notes_on_the_results": {"notes": ["A separate calculation of its harmonic spectrum, by frozen waves, found no imaginary mode at its own wavevectors."]}, "run_times": {"this_property": ["r²SCAN relaxation in a fixed cell, 5 runs (10 atoms, 448 k-points): from 4 s (1 step) to 6 s (3 steps) on 16 vCPUs (AMD EPYC), summing to 25 s.", "r²SCAN DFPT Γ-point phonons with their ground state, 3 runs (10 atoms, 100 k-points): 11 to 12 s each on 16 vCPUs (AMD EPYC), summing to 34 s.", "Together these used 16 vCPU-minutes."]}}